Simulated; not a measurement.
{"formula": "Y2Ag3In", "space_group": "Fmmm", "property": "relaxed structure and formation energy", "method": {"name": "r²SCAN", "program": "dft", "known_error": "On alloys and other crystals with few anions or none in our tests, it missed measured formation enthalpies by 0.05 eV per atom and volumes by 1.5% on average. Its competing phases and elements may have used any of our builds. Put on one zero, their energies agreed within 0.13 meV per atom in nine of ten, but about one magnetic run in fifty ended in another state."}, "notes": ["A learned potential took the relaxation's first steps, and DFT finished it. No distortion of lower symmetry was looked for, except any that an order of spins or orbitals brings, so the crystal may be unstable against one.", "The hull is built from a list of measured and predicted phases of these elements, in the same method. Most of those were relaxed by a learned potential and then loosely by DFT, which in a few left the potential's cell as it was.", "In our tests the cohesive energies of 22 transition metals missed by 0.4 eV per atom on average, and a compound carries its elements' errors in proportion.", "The states at the Fermi level are averaged over about 0.1 eV.", "A label such as Y1 counts that element's sites, in the structure's order.", "The formation energy is relative to hcp Y (ferromagnetic in r²SCAN, unlike the real metal; the moments lower that metal by about 40 meV per Y atom), fcc Ag and tetragonal In.", "Our list of phases has no other structure of this formula, so none was compared."], "values": {"formation_energy_eV_per_atom": -0.356, "energy_above_hull_meV_per_atom": 58, "cohesive_energy_eV_per_atom": 3.56, "band_gap_eV": 0.0, "states_at_fermi_level_per_eV_per_atom": 0.61, "unenhanced_sommerfeld_coefficient_mJ_per_K2_per_mol_of_atoms": 1.43, "density_g_per_cm3": 7.54, "volume_Å3_per_atom": 22.62, "magnetic_order": "none", "dimensions_of_bonding": 3, "is_polar": false, "nearest_neighbours_Å": {"Ag–Ag": 2.76, "Ag–In": 2.77, "Y–Ag": 3.22}, "neighbours": {"Y1": "8 Ag (4 at 3.25 and 4 at 3.26 Å), 4 In at 3.25 Å and 2 Y at 3.41 Å", "Y2": "10 Ag (4 at 3.22, 2 at 3.24 and 4 at 3.27 Å), 2 In at 3.26 Å and 2 Y at 3.33 and 3.49 Å", "Ag1": "2 Ag at 2.76 Å, 3 In (1 at 2.79 and 2 at 3.41 Å) and 6 Y (2 at 3.24 and 4 at 3.25 Å)", "Ag2": "4 Ag (2 at 2.76 and 2 at 3.41 Å), 1 In at 2.77 Å and 6 Y (2 at 3.22, 2 at 3.26 and 2 at 3.27 Å)", "In": "5 Ag (2 at 2.77, 1 at 2.79 and 2 at 3.41 Å) and 6 Y (4 at 3.25 and 2 at 3.26 Å)"}, "lowest_mixture_of_other_formulas": [{"formula": "YAg2", "space_group": "I4/mmm", "share_of_atoms": 0.5, "formation_energy_eV_per_atom": -0.315, "structure_is_from": "the Materials Project"}, {"formula": "YAgIn", "space_group": "P-62m", "share_of_atoms": 0.5, "formation_energy_eV_per_atom": -0.513, "structure_is_by_analogy": true}], "energy_above_that_mixture_meV_per_atom": 58}, "structure": {"cell": {"a": 6.821, "b": 9.564, "c": 16.644}, "sites": [["Y", "8f", 0.25, 0.25, 0.25], ["Y", "8g", 0.244, 0, 0], ["Ag", "8i", 0, 0, 0.1668], ["Ag", "16m", 0, 0.2492, 0.0828], ["In", "8i", 0, 0, 0.3343]], "relaxed_in": "r²SCAN", "before_relaxation": {"source": "a calculated one from the Alexandria database", "space_group": "Fmmm", "cell": {"a": 6.788, "b": 9.649, "c": 16.862}, "sites": [["Y", "8f", 0.25, 0.25, 0.25], ["Y", "8g", 0.2448, 0, 0], ["Ag", "8i", 0, 0, 0.167], ["Ag", "16m", 0, 0.2495, 0.0826], ["In", "8i", 0, 0, 0.3338]]}}, "notes_on_the_results": {"notes": ["No lower state came from starting with parallel or opposed spins."]}, "run_times": {"relaxation_and_ground_state": ["The learned potential PET-MAD, first guess at the structure, which DFT may not use (12 atoms): 17 s on 4 vCPUs (AMD EPYC).", "r²SCAN single point, 7 runs (12 atoms): from 20 s (135 k-points, light settings) to 56 s (135 k-points, spin-polarised, light settings) on 4 vCPUs (Intel Xeon), summing to 4.7 min.", "r²SCAN single point, 5 runs: from 10 s (12 atoms, 135 k-points, spin-polarised, light settings) to 32 s (24 atoms, 72 k-points, spin-polarised, light settings) on 16 vCPUs, summing to 96 s.", "r²SCAN relaxation (12 atoms, 189 k-points, 4 steps): 9 s on 16 vCPUs (AMD EPYC).", "r²SCAN single point with band energies (12 atoms, 189 k-points, bands at 147 k-points): 21 s on 16 vCPUs (Intel Xeon).", "Together these used 53 vCPU-minutes."]}}